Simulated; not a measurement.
{"series": "dissociative adsorption, as the site's atoms change (reaction: GeH₄(g) → GeH₃* + H*; crystal: Ge; face: (001)-2×1; cover of the other sites: none; site: the two atoms of one dimer)", "what_changes": "the site's atoms", "about": "These values are gathered from the members' own records, and the series may have further members that aren't given here. A pair of members is compared in the methods that have both. The methods disagree on it if two put it in opposite orders, each by more than any stated margin, and it's otherwise too close to tell if one is within that margin. Signs are counted likewise. A percentage is null where the mean size is within the margin. Agreement between methods doesn't show that they're right.", "quantities": [{"quantity": "the barrier from the lowest earlier minimum on the surface to the saddle, in eV", "methods_and_checks": ["Plane-wave PAW DFT on slabs in the DFT code, with no zero-point terms. A learned potential proposed the structures, r²SCAN+rVV10 converged them, and any other method is a single point on those. This sort of step missed our check against measurements. Against 3 measured activation energies of hydrides' and HCl's sticking on Si(001) and Ge(001), with zero-point terms added and the lowest of our mechanisms for each, r²SCAN+rVV10 was off by 0.33 eV on average (98% of their mean size), and too low in each. On the same structures the error was 0.26 eV (77%) in HSE06-D3(BJ), 0.21 eV (62%) in rev-vdW-DF2, 0.19 eV (57%) in RPBE. An apparent activation energy of sticking is only a rough measure of the saddle's energy from the gas. RPBE has no dispersion term, so can put a state that dispersion binds, as it does a large adsorbed molecule, far too high. The methods' agreement is therefore also counted without it."], "members": [{"member": "at the two atoms of one dimer (bare Ge and bare B)", "note": "Its own record lists a doubt. Its reaction energy is for the product in which GeH₃ goes to the Ge atom and H to the B atom, and its other values are for a path on which GeH₃ goes to the B atom and H to the Ge atom. Its saddle is very loose, or another motion's.", "r²SCAN+rVV10": 0.21, "HSE06-D3(BJ)": 0.16, "rev-vdW-DF2": 0.18, "RPBE": 0.15}, {"member": "at the two atoms of one dimer (bare Ge and bare Ga)", "note": "Its own record lists a doubt.", "r²SCAN+rVV10": 0.82, "HSE06-D3(BJ)": 0.88, "rev-vdW-DF2": 0.86, "RPBE": 0.8}, {"member": "at the two atoms of one dimer (bare Ge and bare Ge)", "r²SCAN+rVV10": 0.62, "HSE06-D3(BJ)": 0.72, "rev-vdW-DF2": 0.67, "RPBE": 0.56}, {"member": "at the two atoms of one dimer (bare Ge and bare P)", "r²SCAN+rVV10": 0.51, "HSE06-D3(BJ)": 0.5, "rev-vdW-DF2": 0.53, "RPBE": 0.58}, {"member": "at the two atoms of one dimer (bare Ge and bare Si)", "r²SCAN+rVV10": 0.45, "HSE06-D3(BJ)": 0.53, "rev-vdW-DF2": 0.48, "RPBE": 0.34}, {"member": "at the two atoms of one dimer (bare Ge and bare Sn)", "note": "Only a part of the step has a saddle."}], "agreement": {"margin": 0.03, "all methods but RPBE": {"on_each_member's_sign": {"agree": 5, "disagree": 0}, "on_each_pair's_order": {"agree": 9, "disagree": 0, "too_close_to_tell": 1}}, "all methods": {"on_each_member's_sign": {"agree": 5, "disagree": 0}, "on_each_pair's_order": {"agree": 8, "disagree": 0, "too_close_to_tell": 2}}, "HSE06-D3(BJ) against r²SCAN+rVV10": {"on_each_member's_sign": {"agree": 5, "disagree": 0}, "on_each_pair's_order": {"agree": 9, "disagree": 0, "too_close_to_tell": 1}, "mean_difference": 0.036, "mean_absolute_difference_as_percent_of_the_mean_size": 11.5, "mean_absolute_difference_in_changes_between_members_as_percent_of_their_mean_size": 28.1}, "rev-vdW-DF2 against r²SCAN+rVV10": {"on_each_member's_sign": {"agree": 5, "disagree": 0}, "on_each_pair's_order": {"agree": 10, "disagree": 0}, "mean_difference": 0.022, "mean_absolute_difference_as_percent_of_the_mean_size": 6.5, "mean_absolute_difference_in_changes_between_members_as_percent_of_their_mean_size": 12.9}, "RPBE against r²SCAN+rVV10": {"on_each_member's_sign": {"agree": 5, "disagree": 0}, "on_each_pair's_order": {"agree": 9, "disagree": 0, "too_close_to_tell": 1}, "mean_difference": -0.036, "mean_absolute_difference_as_percent_of_the_mean_size": 12.3, "mean_absolute_difference_in_changes_between_members_as_percent_of_their_mean_size": 28.8}}}, {"quantity": "the largest rise on the whole way from the reactants to the products, any desorption included, in eV", "methods_and_checks": ["Plane-wave PAW DFT on slabs in the DFT code, with no zero-point terms. A learned potential proposed the structures, r²SCAN+rVV10 converged them, and any other method is a single point on those. This sort of step missed our check against measurements. Against 3 measured activation energies of hydrides' and HCl's sticking on Si(001) and Ge(001), with zero-point terms added and the lowest of our mechanisms for each, r²SCAN+rVV10 was off by 0.33 eV on average (98% of their mean size), and too low in each. On the same structures the error was 0.26 eV (77%) in HSE06-D3(BJ), 0.21 eV (62%) in rev-vdW-DF2, 0.19 eV (57%) in RPBE. An apparent activation energy of sticking is only a rough measure of the saddle's energy from the gas. RPBE has no dispersion term, so can put a state that dispersion binds, as it does a large adsorbed molecule, far too high. The methods' agreement is therefore also counted without it."], "members": [{"member": "at the two atoms of one dimer (bare Ge and bare B)", "note": "Its own record lists a doubt. Its reaction energy is for the product in which GeH₃ goes to the Ge atom and H to the B atom, and its other values are for a path on which GeH₃ goes to the B atom and H to the Ge atom. Its saddle is very loose, or another motion's.", "r²SCAN+rVV10": 0.21, "HSE06-D3(BJ)": 0.16, "rev-vdW-DF2": 0.18, "RPBE": 0.28}, {"member": "at the two atoms of one dimer (bare Ge and bare Ga)", "note": "Its own record lists a doubt.", "r²SCAN+rVV10": 0.82, "HSE06-D3(BJ)": 0.88, "rev-vdW-DF2": 0.86, "RPBE": 0.92}, {"member": "at the two atoms of one dimer (bare Ge and bare Ge)", "r²SCAN+rVV10": 0.62, "HSE06-D3(BJ)": 0.72, "rev-vdW-DF2": 0.67, "RPBE": 0.73}, {"member": "at the two atoms of one dimer (bare Ge and bare P)", "r²SCAN+rVV10": 0.51, "HSE06-D3(BJ)": 0.5, "rev-vdW-DF2": 0.53, "RPBE": 0.58}, {"member": "at the two atoms of one dimer (bare Ge and bare Si)", "r²SCAN+rVV10": 0.45, "HSE06-D3(BJ)": 0.53, "rev-vdW-DF2": 0.48, "RPBE": 0.51}, {"member": "at the two atoms of one dimer (bare Ge and bare Sn)", "note": "Only a part of the step has a saddle."}], "agreement": {"margin": 0.03, "all methods but RPBE": {"on_each_member's_sign": {"agree": 5, "disagree": 0}, "on_each_pair's_order": {"agree": 9, "disagree": 0, "too_close_to_tell": 1}}, "all methods": {"on_each_member's_sign": {"agree": 5, "disagree": 0}, "on_each_pair's_order": {"agree": 9, "disagree": 0, "too_close_to_tell": 1}}, "HSE06-D3(BJ) against r²SCAN+rVV10": {"on_each_member's_sign": {"agree": 5, "disagree": 0}, "on_each_pair's_order": {"agree": 9, "disagree": 0, "too_close_to_tell": 1}, "mean_difference": 0.036, "mean_absolute_difference_as_percent_of_the_mean_size": 11.5, "mean_absolute_difference_in_changes_between_members_as_percent_of_their_mean_size": 28.1}, "rev-vdW-DF2 against r²SCAN+rVV10": {"on_each_member's_sign": {"agree": 5, "disagree": 0}, "on_each_pair's_order": {"agree": 10, "disagree": 0}, "mean_difference": 0.022, "mean_absolute_difference_as_percent_of_the_mean_size": 6.5, "mean_absolute_difference_in_changes_between_members_as_percent_of_their_mean_size": 12.9}, "RPBE against r²SCAN+rVV10": {"on_each_member's_sign": {"agree": 5, "disagree": 0}, "on_each_pair's_order": {"agree": 10, "disagree": 0}, "mean_difference": 0.082, "mean_absolute_difference_as_percent_of_the_mean_size": 15.7, "mean_absolute_difference_in_changes_between_members_as_percent_of_their_mean_size": 9.4}}}, {"quantity": "the saddle's energy from the gas, in eV", "methods_and_checks": ["Plane-wave PAW DFT on slabs in the DFT code, with no zero-point terms. A learned potential proposed the structures, r²SCAN+rVV10 converged them, and any other method is a single point on those. This sort of step missed our check against measurements. Against 3 measured activation energies of hydrides' and HCl's sticking on Si(001) and Ge(001), with zero-point terms added and the lowest of our mechanisms for each, r²SCAN+rVV10 was off by 0.33 eV on average (98% of their mean size), and too low in each. On the same structures the error was 0.26 eV (77%) in HSE06-D3(BJ), 0.21 eV (62%) in rev-vdW-DF2, 0.19 eV (57%) in RPBE. An apparent activation energy of sticking is only a rough measure of the saddle's energy from the gas. RPBE has no dispersion term, so can put a state that dispersion binds, as it does a large adsorbed molecule, far too high. The methods' agreement is therefore also counted without it."], "members": [{"member": "at the two atoms of one dimer (bare Ge and bare B)", "note": "Its own record lists a doubt. Its reaction energy is for the product in which GeH₃ goes to the Ge atom and H to the B atom, and its other values are for a path on which GeH₃ goes to the B atom and H to the Ge atom. Its saddle is very loose, or another motion's.", "r²SCAN+rVV10": -0.16, "HSE06-D3(BJ)": -0.31, "rev-vdW-DF2": -0.12, "RPBE": 0.28}, {"member": "at the two atoms of one dimer (bare Ge and bare Ga)", "note": "Its own record lists a doubt.", "r²SCAN+rVV10": 0.44, "HSE06-D3(BJ)": 0.41, "rev-vdW-DF2": 0.55, "RPBE": 0.92}, {"member": "at the two atoms of one dimer (bare Ge and bare Ge)", "r²SCAN+rVV10": 0.22, "HSE06-D3(BJ)": 0.22, "rev-vdW-DF2": 0.36, "RPBE": 0.73}, {"member": "at the two atoms of one dimer (bare Ge and bare P)", "note": "The program warned of one of its states in HSE06-D3(BJ).", "r²SCAN+rVV10": 0.18, "HSE06-D3(BJ)": 0.08, "rev-vdW-DF2": 0.26, "RPBE": 0.59}, {"member": "at the two atoms of one dimer (bare Ge and bare Si)", "r²SCAN+rVV10": 0.0, "HSE06-D3(BJ)": -0.02, "rev-vdW-DF2": 0.14, "RPBE": 0.51}, {"member": "at the two atoms of one dimer (bare Ge and bare Sn)", "note": "Only a part of the step has a saddle."}], "agreement": {"margin": 0.03, "all methods but RPBE": {"on_each_member's_sign": {"agree": 4, "disagree": 0, "too_close_to_tell": 1}, "on_each_pair's_order": {"agree": 10, "disagree": 0}}, "all methods": {"on_each_member's_sign": {"agree": 3, "disagree": 1, "too_close_to_tell": 1}, "on_each_pair's_order": {"agree": 10, "disagree": 0}}, "HSE06-D3(BJ) against r²SCAN+rVV10": {"on_each_member's_sign": {"agree": 4, "disagree": 0, "too_close_to_tell": 1}, "on_each_pair's_order": {"agree": 10, "disagree": 0}, "mean_difference": -0.06, "mean_absolute_difference_as_percent_of_the_mean_size": 30.0, "mean_absolute_difference_in_changes_between_members_as_percent_of_their_mean_size": 26.8}, "rev-vdW-DF2 against r²SCAN+rVV10": {"on_each_member's_sign": {"agree": 4, "disagree": 0, "too_close_to_tell": 1}, "on_each_pair's_order": {"agree": 10, "disagree": 0}, "mean_difference": 0.102, "mean_absolute_difference_as_percent_of_the_mean_size": 51.0, "mean_absolute_difference_in_changes_between_members_as_percent_of_their_mean_size": 18.3}, "RPBE against r²SCAN+rVV10": {"on_each_member's_sign": {"agree": 3, "disagree": 1, "too_close_to_tell": 1}, "on_each_pair's_order": {"agree": 10, "disagree": 0}, "mean_difference": 0.47, "mean_absolute_difference_as_percent_of_the_mean_size": 235.0, "mean_absolute_difference_in_changes_between_members_as_percent_of_their_mean_size": 19.0}}}, {"quantity": "the adsorption energy, in eV", "methods_and_checks": ["Plane-wave PAW DFT on slabs in the DFT code, with no zero-point terms. A learned potential proposed the structures, r²SCAN+rVV10 converged them, and any other method is a single point on those. This sort of step missed our check against measurements. Against 3 measured activation energies of hydrides' and HCl's sticking on Si(001) and Ge(001), with zero-point terms added and the lowest of our mechanisms for each, r²SCAN+rVV10 was off by 0.33 eV on average (98% of their mean size), and too low in each. On the same structures the error was 0.26 eV (77%) in HSE06-D3(BJ), 0.21 eV (62%) in rev-vdW-DF2, 0.19 eV (57%) in RPBE. An apparent activation energy of sticking is only a rough measure of the saddle's energy from the gas. RPBE has no dispersion term, so can put a state that dispersion binds, as it does a large adsorbed molecule, far too high. The methods' agreement is therefore also counted without it."], "members": [{"member": "at the two atoms of one dimer (bare Ge and bare B)", "note": "Its own record lists a doubt. Its reaction energy is for the product in which GeH₃ goes to the Ge atom and H to the B atom, and its other values are for a path on which GeH₃ goes to the B atom and H to the Ge atom.", "r²SCAN+rVV10": -0.38, "HSE06-D3(BJ)": -0.47, "rev-vdW-DF2": -0.3, "RPBE": 0.14}, {"member": "at the two atoms of one dimer (bare Ge and bare Ga)", "note": "Its own record lists a doubt.", "r²SCAN+rVV10": -0.37, "HSE06-D3(BJ)": -0.47, "rev-vdW-DF2": -0.31, "RPBE": 0.12}, {"member": "at the two atoms of one dimer (bare Ge and bare Ge)", "r²SCAN+rVV10": -0.4, "HSE06-D3(BJ)": -0.5, "rev-vdW-DF2": -0.31, "RPBE": 0.17}, {"member": "at the two atoms of one dimer (bare Ge and bare P)", "note": "The program warned of one of its states in HSE06-D3(BJ).", "r²SCAN+rVV10": -0.33, "HSE06-D3(BJ)": -0.42, "rev-vdW-DF2": -0.27, "RPBE": 0.01}, {"member": "at the two atoms of one dimer (bare Ge and bare Si)", "r²SCAN+rVV10": -0.45, "HSE06-D3(BJ)": -0.55, "rev-vdW-DF2": -0.34, "RPBE": 0.17}, {"member": "at the two atoms of one dimer (bare Ge and bare Sn)", "r²SCAN+rVV10": -0.42, "HSE06-D3(BJ)": -0.51, "rev-vdW-DF2": -0.29, "RPBE": 0.22}], "agreement": {"margin": 0.03, "all methods but RPBE": {"on_each_member's_sign": {"agree": 6, "disagree": 0}, "on_each_pair's_order": {"agree": 4, "disagree": 0, "too_close_to_tell": 11}}, "all methods": {"on_each_member's_sign": {"agree": 0, "disagree": 5, "too_close_to_tell": 1}, "on_each_pair's_order": {"agree": 0, "disagree": 8, "too_close_to_tell": 7}}, "HSE06-D3(BJ) against r²SCAN+rVV10": {"on_each_member's_sign": {"agree": 6, "disagree": 0}, "on_each_pair's_order": {"agree": 10, "disagree": 0, "too_close_to_tell": 5}, "mean_difference": -0.095, "mean_absolute_difference_as_percent_of_the_mean_size": 24.3, "mean_absolute_difference_in_changes_between_members_as_percent_of_their_mean_size": 11.7}, "rev-vdW-DF2 against r²SCAN+rVV10": {"on_each_member's_sign": {"agree": 6, "disagree": 0}, "on_each_pair's_order": {"agree": 4, "disagree": 0, "too_close_to_tell": 11}, "mean_difference": 0.0883, "mean_absolute_difference_as_percent_of_the_mean_size": 22.6, "mean_absolute_difference_in_changes_between_members_as_percent_of_their_mean_size": 66.2}, "RPBE against r²SCAN+rVV10": {"on_each_member's_sign": {"agree": 0, "disagree": 5, "too_close_to_tell": 1}, "on_each_pair's_order": {"agree": 0, "disagree": 8, "too_close_to_tell": 7}, "mean_difference": 0.53, "mean_absolute_difference_as_percent_of_the_mean_size": 135.3, "mean_absolute_difference_in_changes_between_members_as_percent_of_their_mean_size": 251.9}}}, {"quantity": "the reaction energy, in eV", "methods_and_checks": ["Plane-wave PAW DFT on slabs in the DFT code, with no zero-point terms. A learned potential proposed the structures, r²SCAN+rVV10 converged them, and any other method is a single point on those. This sort of step missed our check against measurements. Against 3 measured activation energies of hydrides' and HCl's sticking on Si(001) and Ge(001), with zero-point terms added and the lowest of our mechanisms for each, r²SCAN+rVV10 was off by 0.33 eV on average (98% of their mean size), and too low in each. On the same structures the error was 0.26 eV (77%) in HSE06-D3(BJ), 0.21 eV (62%) in rev-vdW-DF2, 0.19 eV (57%) in RPBE. An apparent activation energy of sticking is only a rough measure of the saddle's energy from the gas. RPBE has no dispersion term, so can put a state that dispersion binds, as it does a large adsorbed molecule, far too high. The methods' agreement is therefore also counted without it."], "members": [{"member": "at the two atoms of one dimer (bare Ge and bare B)", "note": "Its own record lists a doubt. Its reaction energy is for the product in which GeH₃ goes to the Ge atom and H to the B atom, and its other values are for a path on which GeH₃ goes to the B atom and H to the Ge atom.", "r²SCAN+rVV10": -1.87, "HSE06-D3(BJ)": -2.04, "rev-vdW-DF2": -1.64, "RPBE": -1.27}, {"member": "at the two atoms of one dimer (bare Ge and bare Ga)", "note": "Its own record lists a doubt.", "r²SCAN+rVV10": -1.12, "HSE06-D3(BJ)": -1.21, "rev-vdW-DF2": -0.86, "RPBE": -0.48}, {"member": "at the two atoms of one dimer (bare Ge and bare Ge)", "r²SCAN+rVV10": -1.64, "HSE06-D3(BJ)": -1.69, "rev-vdW-DF2": -1.27, "RPBE": -0.94}, {"member": "at the two atoms of one dimer (bare Ge and bare P)", "note": "The program warned of one of its states in HSE06-D3(BJ).", "r²SCAN+rVV10": -1.34, "HSE06-D3(BJ)": -1.5, "rev-vdW-DF2": -1.13, "RPBE": -0.77}, {"member": "at the two atoms of one dimer (bare Ge and bare Si)", "r²SCAN+rVV10": -1.98, "HSE06-D3(BJ)": -2.02, "rev-vdW-DF2": -1.63, "RPBE": -1.29}, {"member": "at the two atoms of one dimer (bare Ge and bare Sn)", "r²SCAN+rVV10": -1.4, "HSE06-D3(BJ)": -1.47, "rev-vdW-DF2": -1.04, "RPBE": -0.73}], "agreement": {"margin": 0.03, "all methods but RPBE": {"on_each_member's_sign": {"agree": 6, "disagree": 0}, "on_each_pair's_order": {"agree": 13, "disagree": 1, "too_close_to_tell": 1}}, "all methods": {"on_each_member's_sign": {"agree": 6, "disagree": 0}, "on_each_pair's_order": {"agree": 13, "disagree": 1, "too_close_to_tell": 1}}, "HSE06-D3(BJ) against r²SCAN+rVV10": {"on_each_member's_sign": {"agree": 6, "disagree": 0}, "on_each_pair's_order": {"agree": 13, "disagree": 0, "too_close_to_tell": 2}, "mean_difference": -0.0967, "mean_absolute_difference_as_percent_of_the_mean_size": 6.2, "mean_absolute_difference_in_changes_between_members_as_percent_of_their_mean_size": 16.3}, "rev-vdW-DF2 against r²SCAN+rVV10": {"on_each_member's_sign": {"agree": 6, "disagree": 0}, "on_each_pair's_order": {"agree": 13, "disagree": 1, "too_close_to_tell": 1}, "mean_difference": 0.297, "mean_absolute_difference_as_percent_of_the_mean_size": 19.0, "mean_absolute_difference_in_changes_between_members_as_percent_of_their_mean_size": 20.9}, "RPBE against r²SCAN+rVV10": {"on_each_member's_sign": {"agree": 6, "disagree": 0}, "on_each_pair's_order": {"agree": 13, "disagree": 1, "too_close_to_tell": 1}, "mean_difference": 0.645, "mean_absolute_difference_as_percent_of_the_mean_size": 41.4, "mean_absolute_difference_in_changes_between_members_as_percent_of_their_mean_size": 15.5}}}]}